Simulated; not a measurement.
{"formula": "Y3Fe4GaO12", "space_group": "I-42d", "property": "relaxed structure and formation energy", "method": {"name": "r²SCAN+U (U = 2.5 eV on Fe)", "program": "dft", "known_error": "On oxides and halides with a U in our tests, it missed measured formation enthalpies by 0.03 eV per atom and volumes by 1% on average. Its competing phases and elements may have used any of our builds. Put on one zero, their energies agreed within 0.13 meV per atom in nine of ten, but about one magnetic run in fifty ended in another state."}, "notes": ["A learned potential took the relaxation's first steps, and DFT finished it. No distortion of lower symmetry was looked for, except any that an order of spins or orbitals brings, so the crystal may be unstable against one.", "The hull is built from a list of measured and predicted phases of these elements, in the same method. Most of those were relaxed by a learned potential and then loosely by DFT, which in a few left the potential's cell as it was.", "The energies of the metals with a U, and of O₂, F₂ and Cl₂, each have a shift that is fitted to measured formation enthalpies.", "A label such as Y1 counts that element's sites, in the structure's order.", "Our list of phases has no other structure of this formula, so none was compared.", "The relaxed crystal is itself among the listed phases, one from the Materials Project.", "In our tests on oxides, the gap in r²SCAN with a U missed measured ones by 0.5 eV on average, and was about as often too wide as too narrow.", "r²SCAN+U can choose the wrong magnetic order, or give one to a crystal that really has none."], "structure": {"cell": {"a": 12.371, "c": 12.388}, "sites": [["Y", "8c", 0, 0, 0.2498], ["Y", "8d", 0.1248, 0.25, 0.125], ["Y", "8d", 0.6261, 0.25, 0.125], ["Fe", "4a", 0, 0, 0], ["Fe", "4b", 0, 0, 0.5], ["Fe", "8d", 0.3753, 0.25, 0.125], ["Fe", "16e", -0.0006, 0.2492, 0.8745], ["Ga", "8d", 0.8754, 0.25, 0.125], ["O", "16e", 0.0264, 0.1931, 0.7242], ["O", "16e", 0.0277, 0.6933, 0.0268], ["O", "16e", 0.0565, 0.0998, 0.4014], ["O", "16e", 0.0569, 0.5992, 0.3483], ["O", "16e", 0.1519, 0.2215, 0.932], ["O", "16e", 0.1507, 0.723, 0.818]], "relaxed_in": "r²SCAN+U (U = 2.5 eV on Fe)", "before_relaxation": {"source": "a calculated one from the Materials Project", "space_group": "I-42d", "cell": {"a": 12.516, "c": 12.522}, "sites": [["Y", "8c", 0, 0, 0.2496], ["Y", "8d", 0.1254, 0.25, 0.125], ["Y", "8d", 0.6248, 0.25, 0.125], ["Fe", "4a", 0, 0, 0], ["Fe", "4b", 0, 0, 0.5], ["Fe", "8d", 0.3751, 0.25, 0.125], ["Fe", "16e", 0.0002, 0.2495, 0.8756], ["Ga", "8d", 0.8752, 0.25, 0.125], ["O", "16e", 0.026, 0.1918, 0.7242], ["O", "16e", 0.0278, 0.6935, 0.0264], ["O", "16e", 0.0577, 0.0997, 0.4007], ["O", "16e", 0.0582, 0.5991, 0.349], ["O", "16e", 0.1514, 0.2218, 0.9318], ["O", "16e", 0.1508, 0.724, 0.8168]]}}, "values": {"formation_energy_eV_per_atom": -2.651, "energy_above_hull_meV_per_atom": 0, "band_gap_eV": 2.6, "gap_is_direct": true, "least_direct_gap_eV": 2.6, "density_g_per_cm3": 5.27, "volume_Å3_per_atom": 11.85, "magnetic_order": "ferrimagnetic", "kind_of_order_is_decided_in_this_method": true, "net_moment_μB_per_formula_unit": 0.0, "dimensions_of_bonding": 3, "is_polar": false, "nearest_neighbours_Å": {"Ga–O": 1.85, "Fe–O": 1.87, "Y–O": 2.35}, "neighbours": {"Y1, Y2 and Y3": "8 O at 2.35 to 2.44 Å", "Fe1, Fe2 and Fe3": "4 O at 1.87 Å [FeO₄ tetrahedron, angles 99 to 115°]", "Fe4": "6 O at 2.01 to 2.05 Å [FeO₆ octahedron, angles 83 to 97°]", "Ga": "4 O at 1.85 Å [GaO₄ tetrahedron, angles 99 to 115°]", "O1, O3, O4 and O6": "2 Fe at 1.87 to 2.02 Å (126° apart) and 2 Y at 2.35 to 2.44 Å", "O2 and O5": "1 Ga at 1.85 Å, 1 Fe at 2.04 to 2.05 Å (Ga–O–Fe 126°) and 2 Y at 2.35 to 2.44 Å"}, "shortest_distances_of_other_pairs_Å": {"Y–Ga": 3.08, "Y–Fe": 3.09, "Fe–Fe": 3.45, "Fe–Ga": 3.46, "Y–Y": 3.79}, "lowest_mixture_of_other_formulas": [{"formula": "Y3Fe5O12", "space_group": "Ia-3d", "share_of_atoms": 0.667, "formation_energy_eV_per_atom": -2.583, "structure_is_from": "the Materials Project"}, {"formula": "Y3Fe2Ga3O12", "space_group": "Ia-3d", "share_of_atoms": 0.333, "formation_energy_eV_per_atom": -2.785, "structure_is_from": "the Materials Project"}], "energy_above_that_mixture_meV_per_atom": 0}, "notes_on_the_results": {"notes": ["Through its 8 O, Y1 shares edges with 4 Y and 6 Fe, and corners with 2 Fe and 2 Ga. Through its 8 O, Y2 shares edges with 4 Y, 5 Fe and 1 Ga, and corners with 2 Fe and 2 Ga. Through its 8 O, Y3 shares edges with 4 Y, 5 Fe and 1 Ga, and corners with 4 Fe. Through their 4 O, Fe1 to Fe3 each share edges with 2 Y, and corners with 4 Y and 4 Fe (Fe–O–Fe 126°). Through its 6 O, Fe4 shares edges with 6 Y, and corners with 4 Fe (Fe–O–Fe 126°) and 2 Ga. Through its 4 O, Ga shares edges with 2 Y, and corners with 4 Y and 4 Fe.", "The formation energy is relative to hcp Y (ferromagnetic in r²SCAN, unlike the real metal; the moments lower that metal by about 40 meV per Y atom), Fe's fitted energy, α-Ga and O₂'s fitted energy.", "Occupations of the d shells' natural orbitals, out of 1 for each spin, with U = 2.5 eV on Fe: Fe1, majority 1.00, 0.99 × 4 and minority 0.23 × 2, 0.19, 0.14, 0.12; Fe2, majority 1.00, 0.99 × 4 and minority 0.24 × 2, 0.19, 0.14, 0.12; Fe3, majority 1.00, 0.99 × 4 and minority 0.23 × 2, 0.19, 0.14, 0.12; Fe4, majority 1.00 × 3, 0.99 × 2 and minority 0.27, 0.26, 0.09, 0.08 × 2.", "The band gap is direct, at Γ. Both edges of the gap belong to the spin of the negative moments."]}, "run_times": {"relaxation_and_ground_state": ["The learned potential PET-OMat, first guess at the structure, which DFT may not use (80 atoms): 10 s on 4 vCPUs (Intel Xeon).", "r²SCAN+U single point, 19 runs (80 atoms): from 35 s (2×2×2 k-mesh, light settings) to 3.2 min (2×2×2 k-mesh, spin-polarised, light settings) on 4 vCPUs, summing to 31 min.", "r²SCAN+U single point, 59 runs (spin-polarised): from 11 s (80 atoms, 2×2×2 k-mesh, light settings) to 1.7 min (80 atoms, 45 k-points) on 16 vCPUs, summing to 36 min.", "r²SCAN+U single point, 7 runs (80 atoms, spin-polarised): from 4 s (2×2×2 k-mesh, light settings) to 6 s (45 k-points) on one H100 GPU, summing to 28 s.", "r²SCAN+U relaxation, 3 runs (spin-polarised, 5 steps): from 57 s (80 atoms, 16 k-points) to 7.2 min (160 atoms, 9 k-points) on 16 vCPUs (AMD EPYC), summing to 9.4 min.", "r²SCAN+U single point with band energies, 2 runs (80 atoms, 45 k-points, spin-polarised): 2.1 min (bands at 3 k-points) and 2.6 min (bands at 13 k-points) on 16 vCPUs (Intel Xeon).", "Together these used 15 vCPU-hours and 28 s of an H100."]}}